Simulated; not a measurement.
{"formula": "CsYInTe3", "space_group": "P2_1/m", "property": "relaxed structure and formation energy", "method": {"name": "r²SCAN+rVV10", "program": "dft"}, "notes": ["A learned potential took the relaxation's first steps, and DFT finished it. No distortion of lower symmetry was looked for, except any that an order of spins or orbitals brings, so the crystal may be unstable against one.", "The values with spin–orbit coupling rest on a further run, with no atom moved. All the others leave it out.", "The hull is built from a list of measured and predicted phases of these elements, in the same method. Most of those were relaxed by a learned potential and then loosely by DFT, which in a few left the potential's cell as it was.", "In our tests the cohesive energies of 22 transition metals missed by 0.4 eV per atom on average, and a compound carries its elements' errors in proportion.", "The states at the Fermi level are averaged over about 0.1 eV.", "A label such as Te1 counts that element's sites, in the structure's order.", "The formation energy is relative to bcc Cs, hcp Y (ferromagnetic in r²SCAN+rVV10, unlike the real metal; the moments lower that metal by about 40 meV per Y atom), fcc In and trigonal Te.", "Our list of phases has no other structure of this formula, so none was compared."], "structure": {"cell": {"a": 10.426, "b": 4.333, "c": 10.677, "beta": 106.94}, "sites": [["Cs", "2e", 0.1823, 0.25, 0.2229], ["Y", "2e", 0.6434, 0.25, 0.1487], ["In", "2e", 0.1154, 0.25, 0.5667], ["Te", "2e", 0.1386, 0.25, 0.84], ["Te", "2e", 0.5598, 0.25, 0.8505], ["Te", "2e", 0.7007, 0.25, 0.4514]], "relaxed_in": "r²SCAN+rVV10", "before_relaxation": {"source": "a calculated one from the Alexandria database", "space_group": "P2_1/m", "cell": {"a": 10.518, "b": 4.391, "c": 11.161, "beta": 108.46}, "sites": [["Cs", "2e", 0.1921, 0.25, 0.2347], ["Y", "2e", 0.6429, 0.25, 0.1476], ["In", "2e", 0.1163, 0.25, 0.571], ["Te", "2e", 0.1393, 0.25, 0.836], ["Te", "2e", 0.5626, 0.25, 0.8589], ["Te", "2e", 0.6973, 0.25, 0.4392]]}}, "values": {"formation_energy_eV_per_atom": -1.195, "energy_above_hull_meV_per_atom": 67, "cohesive_energy_eV_per_atom": 3.74, "band_gap_eV": 0.0, "states_at_fermi_level_per_eV_per_atom": 0.37, "unenhanced_sommerfeld_coefficient_mJ_per_K2_per_mol_of_atoms": 0.88, "density_g_per_cm3": 5.18, "volume_Å3_per_atom": 38.45, "magnetic_order": "none", "formation_energy_with_spin_orbit_eV_per_atom": -1.192, "band_gap_with_spin_orbit_eV": 0.0, "states_at_fermi_level_with_spin_orbit_per_eV_per_atom": 0.34, "dimensions_of_bonding": 3, "is_polar": false, "nearest_neighbours_Å": {"In–Te": 2.86, "Y–Te": 3.03, "Cs–Te": 3.71}, "neighbours": {"Cs": "7 Te (2 at 3.71, 2 at 3.88 and 3 at 3.98 Å) and 1 In at 3.93 Å", "Y": "6 Te at 3.03 to 3.12 Å [YTe₆ octahedron, angles 85 to 92°]", "In": "3 Te (1 at 2.86 and 2 at 2.94 Å) and 2 In at 3.24 Å [InTe₃, with angles of 95 and 102°]", "Te1": "1 In at 2.86 Å, 2 Y at 3.12 Å and 3 Cs (2 at 3.88 and 1 at 3.98 Å)", "Te2": "3 Y (2 at 3.03 and 1 at 3.05 Å) and 2 Cs at 3.71 Å", "Te3": "2 In at 2.94 Å, 1 Y at 3.11 Å and 2 Cs at 3.98 Å"}, "shortest_distances_of_other_pairs_Å": {"Y–In": 3.98}, "lowest_mixture_of_other_formulas": [{"formula": "CsYTe2", "space_group": "P6_3/mmc", "share_of_atoms": 0.667, "formation_energy_eV_per_atom": -1.673, "structure_is_by_analogy": true}, {"formula": "InTe", "space_group": "R3m", "share_of_atoms": 0.333, "formation_energy_eV_per_atom": -0.439, "structure_is_by_analogy": true}], "energy_above_that_mixture_meV_per_atom": 67}, "notes_on_the_results": {"notes": ["Through its 6 Te, Y shares edges with 4 Y and 2 In. Through its 3 Te, In shares edges with 2 Y, and corners with 2 In (In–Te–In 95°). That count leaves out Cs.", "No lower state came from starting with parallel spins."], "on_the_method": {"known_error": "On compounds with a large volume per atom in our tests, it missed measured formation enthalpies by 0.06 eV per atom and volumes by 1.7% on average. Its competing phases and elements may have used any of our builds. Put on one zero, their energies agreed within 0.13 meV per atom in nine of ten, but about one magnetic run in fifty ended in another state."}}, "run_times": {"relaxation_and_ground_state": ["The learned potential PET-MAD, first guess at the structure, which DFT may not use (12 atoms): 12 s on 4 vCPUs (AMD EPYC).", "r²SCAN+rVV10 single point (12 atoms, 24 k-points, spin-polarised): 28 s on 4 vCPUs (Intel Xeon).", "r²SCAN+rVV10 single point, 3 runs (12 atoms, 72 k-points, light settings): from 8 s to 15 s (both of those: spin-polarised) on 16 vCPUs (Intel Xeon), summing to 32 s.", "r²SCAN+rVV10 relaxation, 2 runs (12 atoms): 20 s (192 k-points, 2 steps) and 52 s (84 k-points, 8 steps) on 16 vCPUs (Intel Xeon).", "r²SCAN+rVV10 single point with band energies (12 atoms, 100 k-points, bands at 162 k-points): 24 s on 16 vCPUs (Intel Xeon).", "r²SCAN+rVV10 single point with density of states (12 atoms, 48 k-points, 384-point k-mesh for the density of states): 19 s on 16 vCPUs (Intel Xeon).", "r²SCAN+rVV10+SOC single point with density of states (12 atoms, 48 k-points, 384-point k-mesh for the density of states): 52 s on 16 vCPUs (Intel Xeon).", "Together these used 56 vCPU-minutes."]}}